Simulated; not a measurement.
{"formula": "Ru5Ir3", "space_group": "Cmmm", "property": "electric field gradients and quadrupole couplings", "method": {"name": "r²SCAN", "program": "dft", "known_error": "These runs use's own PAW data, which differ from the ground state's."}, "notes": ["The gradients are for atoms at rest. Vzz is the tensor's principal value of largest size. A coupling is the size of eQVzz/h, for the isotope's tabulated quadrupole moment Q (Stone, IAEA, INDC(NDS)-0833, 2021). A site's number counts its element's sites in the structure's order.", "Spin–orbit coupling is left out, which can move the gradients at and beside Ir. In our tests it moved some heavy elements' by next to nothing, and Bi's in Bi₂Se₃ by over half."], "caution": "Some of these results are doubtful; see the notes after them.", "structure": {"cell": {"a": 7.606, "b": 7.619, "c": 3.802}, "sites": [["Ru", "2a", 0, 0, 0], ["Ru", "4e", 0.25, 0.25, 0], ["Ru", "4j", 0, 0.2484, 0.5], ["Ir", "2b", 0.5, 0, 0], ["Ir", "4h", 0.2489, 0, 0.5]], "relaxed_in": "r²SCAN", "starting_structure": "a calculated one from the Alexandria database"}, "values": {"sites": {"Ru1": {"Vzz_1e21_V_per_m2": 1.06, "asymmetry": 0.74, "isotope": "101Ru", "quadrupole_coupling_size_MHz": 11.8, "highest_NQR_line_MHz": 3.25}, "Ru2": {"Vzz_1e21_V_per_m2": 0.58, "asymmetry": 0.87, "isotope": "101Ru", "quadrupole_coupling_size_MHz": 6.5, "highest_NQR_line_MHz": 1.76}, "Ru3": {"Vzz_1e21_V_per_m2": 0.49, "asymmetry": 0.98, "isotope": "101Ru", "quadrupole_coupling_size_MHz": 5.42, "highest_NQR_line_MHz": 1.44}, "Ir1": {"Vzz_1e21_V_per_m2": -0.81, "asymmetry": 0.05, "Vzz_axis": "along a", "isotope": "191Ir", "quadrupole_coupling_size_MHz": 16.0, "highest_NQR_line_MHz": 8.02}, "Ir2": {"Vzz_1e21_V_per_m2": 0.56, "asymmetry": 0.15, "Vzz_axis": "along b", "isotope": "191Ir", "quadrupole_coupling_size_MHz": 11.0, "highest_NQR_line_MHz": 5.5}}}, "ground_state": {"method": "r²SCAN", "program": "dft", "energy_above_hull_meV_per_atom": 51, "magnetic_order": "none"}, "notes_on_the_results": {"notes": ["At Ir1, a coarser mesh of k-points changes the gradient by 20%.", "At Ir2, a coarser mesh of k-points changes the gradient by 12%.", "By Löwdin's projections in the DFT code, Ir1's d orbitals hold 7.81 electrons, and dxy + dx²−y² − (dxz + dyz)/2 − dz² is +0.01, with z along the axis of Vzz; Ir2's d orbitals hold 7.80 electrons, and dxy + dx²−y² − (dxz + dyz)/2 − dz² is 0.00, with z along the axis of Vzz. These counts move charge from anions to cations, so they compare only between sites with like neighbours, and to about 0.03 electron. A positive imbalance makes Vzz more positive, but uneven p orbitals, which aren't counted, often outweigh it.", "The gradient at Ir1 and Ir2 is less sure than the known error says.", "At Ru1, Ru2 and Ru3, a coarser mesh of k-points may change the gradient by up to a quarter, or by 0.04 × 10²¹ V/m² where it is small.", "Where the asymmetry is near 1, Vzz's sign and axis say little."]}, "run_times": {"this_property": ["r²SCAN single point with electric field gradients (8 atoms, 3,564 k-points): 2.4 min on 4 vCPUs (Intel Xeon).", "r²SCAN single point with electric field gradients on a coarser k-mesh as a check (8 atoms, 1,728 k-points): 45 s on 4 vCPUs (Intel Xeon).", "r²SCAN single point (8 atoms, 800 k-points): 44 s on 4 vCPUs (Intel Xeon).", "Together these used 15 vCPU-minutes."]}}